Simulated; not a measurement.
{"formula": "Y2Pt3InSi4", "space_group": "P-4m2", "property": "plasma frequency and Fermi velocity", "method": {"name": "r²SCAN", "program": "The DFT code and BoltzTraP2 26.3.1", "known_error": "In our tests on 28 metals, its plasma frequencies missed the measured ones by 13% in the median and were mostly too high, most of all in the magnets Fe and FeSn, at 1.7 and 2.6 times the measured."}, "notes": ["BoltzTraP2 interpolated the bands from 288 irreducible k-points. The sums over the Fermi surface are at 300 K, without spin–orbit coupling. The plasma frequency is Drude's, unscreened. All electrons are taken to have one mean free path λ, which isn't calculated. Correlations that make electrons heavier are left out."], "structure": {"cell": {"a": 4.156, "c": 10.376}, "sites": [["Y", "2g", 0, 0.5, 0.2607], ["Pt", "1a", 0, 0, 0], ["Pt", "2g", 0, 0.5, 0.6195], ["In", "1b", 0.5, 0.5, 0], ["Si", "1c", 0.5, 0.5, 0.5], ["Si", "1d", 0, 0, 0.5], ["Si", "2g", 0, 0.5, 0.8464]], "relaxed_in": "r²SCAN", "starting_structure": "a calculated one from the Alexandria database"}, "values": {"plasma_frequency_eV": 4.59, "rms_fermi_velocity_1e5_m_per_s": 7.34, "resistivity_times_mean_free_path_1e-16_ohm_m2": 18.6, "lowest_plasma_frequency_eV": 2.59, "highest_plasma_frequency_eV": 5.32, "resistivity_times_mean_free_path_along_best_axis_1e-16_ohm_m2": 14.3, "resistivity_times_mean_free_path_along_worst_axis_1e-16_ohm_m2": 46.6}, "ground_state": {"method": "r²SCAN", "program": "dft", "energy_above_hull_meV_per_atom": 53, "magnetic_order": "none"}, "notes_on_the_results": {"notes": ["The plasma frequency is 5.32 eV in the ab plane and 2.59 along c, with a root mean square of 4.59. On their own k-mesh, these sums have 0.27 states per eV and atom at the Fermi level.", "The resistivity times λ is 14.3 × 10⁻¹⁶ Ω m² in the ab plane and 46.6 along c, with a harmonic mean of 18.6."]}, "run_times": {"this_property": ["r²SCAN single point with band energies (10 atoms, 256 k-points, bands at 50 k-points): 25 s on 4 vCPUs (AMD EPYC).", "r²SCAN single point with band energies, 4 runs (10 atoms, 256 k-points): from 11 s (bands at 126 k-points) to 23 s (bands at 320 k-points) on 16 vCPUs (AMD EPYC), summing to 64 s.", "BoltzTraP2, band interpolation and Boltzmann transport, 3 runs (10 atoms, 5 bands): from 7 s (50 irreducible k-points) to 8 s (288 irreducible k-points) on 4 vCPUs (AMD EPYC), summing to 22 s.", "Together these used 20 vCPU-minutes."]}}